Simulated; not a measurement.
{"formula": "BaH(OH)", "space_group": "P4/nmm", "property": "refractive index and optical absorption", "method": {"name": "r²SCAN by independent particles, moved to HSE06's gap, without excitons, local fields, phonons or spin–orbit coupling", "program": "dft", "known_error": "In our tests on 54 crystals with direct gaps over 1.2 eV, it missed the refractive index measured below the gap by 3% on average, while Abbe numbers were about a quarter too high, and absorption near the edge was often only half the measured."}, "notes": ["The onsets share the error of HSE06's gap. In our tests on 150 semiconductors to which it gave 1 to 4 eV, HSE06 missed the measured gap by 0.3 eV on average, and was up to about 1 eV too narrow in ionic ones.", "The remaining notes are on the crystal's structure and ground state.", "The gap in r²SCAN is typically 20 to 30% too narrow, by our tests."], "values": {"refractive_index_at_long_wavelengths": 1.85, "electronic_permittivity": 3.43, "refractive_index_at_589_nm": 1.9, "refractive_index_at_589_nm_by_polarisation": {"across c": 1.89, "along c": 1.91}, "birefringence_at_long_wavelengths": 0.022, "birefringence_at_589_nm": 0.024, "abbe_number": 27, "onset_of_direct_absorption_at_1_per_μm_eV": 3.99, "onset_above_band_gap_eV": 0.05, "onset_of_direct_absorption_at_10_per_μm_eV": 5.35, "direct_absorption_at_589_nm_per_μm": 0, "efficiency_of_an_ideal_solar_cell_0.5_μm_thick_by_direct_absorption_percent": 0.0}, "structure": {"origin_choice": 2, "cell": {"a": 4.073, "c": 6.756}, "sites": [["Ba", "2c", 0.25, 0.25, 0.2628], ["O", "2c", 0.25, 0.25, 0.656], ["H", "2a", 0.75, 0.25, 0], ["H", "2c", 0.25, 0.25, 0.7996]], "relaxed_in": "r²SCAN", "starting_structure": "a calculated one from the Open Quantum Materials Database"}, "ground_state": {"method": "r²SCAN", "program": "dft", "energy_above_hull_meV_per_atom": 0, "magnetic_order": "none"}, "notes_on_the_results": {"notes": ["Every transition is moved up by 0.63 eV, which makes the least direct gap 3.94 eV, as in HSE06. That is also its band gap.", "The transition across r²SCAN's least direct gap, at Z, is allowed: its Kane energy 2|p|²/m is 1.11 eV, as a mean over polarisations (0.00 across c and 3.3 along c).", "Some polarisation reaches 1 per μm at 3.94 eV, and at 4.76 eV all of them do, a spread of 0.82 eV. By axis, it is first reached at 4.76 eV across c and 3.94 eV along c.", "Up to 11 eV, the mean ε₂, smoothed by 0.1 eV, has peaks of 5.4 at 6.4 eV, 2.8 at 8.7 eV and 3.6 at 10.6 eV."]}, "run_times": {"this_property": ["HSE06 single point with band energies (8 atoms, 75 k-points, bands at 2 k-points): 6 s on 16 vCPUs (AMD EPYC).", "r²SCAN single point with independent-particle optics (8 atoms, 150 k-points, 75-point k-mesh for the optics, 53 bands, k·p interpolation between the k-points): 10 s on 4 vCPUs (AMD EPYC).", "r²SCAN single point with independent-particle optics (8 atoms, 150 k-points, 1 k-point for the optics, 24 empty bands): 4 s on 4 vCPUs (AMD EPYC).", "Together these used 2.5 vCPU-minutes."]}}